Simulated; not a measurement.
{"formula": "Rb2AcUS4", "space_group": "P2/m", "property": "magnetic ground state among collinear orders", "method": {"name": "r²SCAN+rVV10", "program": "dft", "known_error": "On compounds of Ce, Yb and the actinides in our tests, it told rightly whether a magnet has a net moment or is an antiferromagnet in 29 of 41, and gave moments to 30 of 43 that have no magnetic order."}, "notes": ["The moments are spins alone, and a site's is that within a sphere whose radius is about 0.4 of its atom's shortest bond.", "The values with spin–orbit coupling rest on a further run, with no atom moved and the spins started along c. All the others leave it out. A small change in an actinide's spin doesn't show that the coupling matters little.", "A partly filled 5f shell has several states in r²SCAN, and a calculation can end in one that is up to 0.1 eV per atom above the lowest, with another gap and another ranking of the magnetic orders.", "The moments on uranium are the spins alone, without the orbital moment, which opposes the spin and is usually as large or larger. The real moments on uranium, and their order, may be quite different, or they may vanish.", "r²SCAN puts the filled 5f levels of uranium too high and the empty ones too low, so the real gap may be much wider than r²SCAN's.", "With spin–orbit coupling a gap in r²SCAN+rVV10 is usually too narrow, so it needn't be nearer the real one than the gap without."], "caution": "Some of these results are doubtful; see the notes after them.", "values": {"magnetic_order": "ferromagnetic", "kind_of_order_is_decided_in_this_method": false, "net_moment_μB_per_formula_unit": 3.0, "magnetisation_T": 0.14, "site_moments_μB": {"U": 2.63}, "with_spin_orbit": {"sizes_of_spin_moments_μB": {"U": 2.49}, "net_spin_moment_μB_per_formula_unit": 2.89}, "without_it_on_the_same_k_points": {"sizes_of_spin_moments_μB": {"U": 2.63}, "net_spin_moment_μB_per_formula_unit": 3.0}, "list_of_orders": null}, "structure": {"cell": {"a": 7.467, "b": 4.307, "c": 8.02, "beta": 108.08}, "sites": [["Rb", "1a", 0, 0, 0], ["Rb", "1e", 0.5, 0.5, 0], ["Ac", "1f", 0, 0.5, 0.5], ["U", "1g", 0.5, 0, 0.5], ["S", "2m", 0.2475, 0, 0.7055], ["S", "2n", 0.2792, 0.5, 0.3012]], "relaxed_in": "r²SCAN+rVV10", "starting_structure": "a calculated one from the Alexandria database"}, "ground_state": {"method": "r²SCAN+rVV10", "program": "dft", "energy_above_hull_meV_per_atom": null}, "notes_on_the_results": {"notes": ["The magnetic order is undecided, since the lowest states are too close to rank with confidence. One of them has opposed spins and no net moment, and the values are for another.", "This is the lowest state found from ten collinear starts. With the full k-points, and relaxed only where that promised a gain, the best other state of short period (spins opposed in none of the pairs at 4.31 Å, none at 7.47 Å and all at 8.02 Å) lies 0.2 meV per U higher. An order that turns over less often, as with two layers up and two down, or unevenly, as with one spin in four, lies closer to parallel spins, at +0.1 meV per U with the full k-points, but isn't counted as the best other state. The gap depends on the order: in r²SCAN+rVV10 and on the same k-points, another state, with opposed spins and no net moment, has a gap that is 0.07 eV wider.", "The runs that ranked the magnetic orders may have filled the f orbitals differently, so the energies of the first, rougher runs aren't listed.", "A run with spin–orbit coupling can settle in several states, so it was started both afresh and from the saved density of a run without the coupling. The start from the density gives the values with the coupling, since it ended 28 meV per uranium atom below the fresh start, which had no gap, or one under 0.05 eV. These starts can't rule out a still lower state. Each run that read the density was on the DFT code, and its time includes a repeat of the run that saved it."]}}